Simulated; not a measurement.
{"property": "core-level binding energies and their shifts (XPS)", "surface": "bare Co(0001)", "species": "What this step leaves on the surface.", "step": "Dissociative adsorption, on bare Co(0001): B₂H₆ dissociates at its B–H bond", "equation": "B₂H₆ → H* + B₂H₅*", "notation": "A star marks what is bound to the surface.", "molecules": ["B₂H₆, diborane"], "structure_from": "r²SCAN+rVV10 in our DFT code relaxed it, after a search with a learned potential. In that functional the step's energy is -1.58 eV, where a negative one is downhill. That doesn't show that the step occurs, and the product may have lower forms.", "series": ["Core levels after a step on several surfaces: B₂H₆ dissociates at its B–H bond, changing the surface"], "slab": "The slab was cut from the bulk crystal, with 4 atomic layers. The lowest 2 are held at the bulk's places. Here its cell has 64 Co, 2 B and 6 H in all, on 0.84 nm², which makes 1.19 of the added species per nm².", "definition": "A binding energy is the energy that takes one electron out of that atom's core shell, with the other electrons relaxed and the nuclei held, as in the main line of an X-ray photoelectron spectrum (XPS). It counts from the Fermi level. For a shift from a gas, the clean face's work function is added. A shift is this line less the other, so that a positive one is a higher binding energy. Its initial-state part is the change in the depth of the shell's Kohn–Sham level without a hole, and its final-state part is the rest, which is negative where the hole is better screened. Satellites, multiplets and vibrations are left out.", "method": "Plane-wave PAW DFT in VASP 6.6.1, in r²SCAN, RPBE and PBEsol, all on that one structure, with a cutoff of 450 eV, real-space projectors, Gaussian smearing of 0.15 eV, a shifted 3×3 mesh, and the Coulomb kernel cut off across the vacuum. The PAW files are Co, B and H. Each energy is the difference of two self-consistent total energies, with and without the hole (ΔSCF). The hole is spherical and has no spin, and the rest of the core is frozen. The runs are spin-polarised, with a free moment. The electron goes to the Fermi level. Our own classical correction, for a charge and its mirror image with the calculated dipole, takes out the repulsion of the hole's periodic images. Charges are Bader's, from critic2, and count the hole's own. They're only a rough guide to a shift, since a hole makes its atom's basin swell, and the border between two atoms of one element moves easily. So a species' gain of Bader electrons overstates what the hole draws from the slab, most of all where its atom is bonded to the surface. A bond here is a distance within about 0.4 Å of the sum of two covalent radii.", "scale": "The calculation gives only differences, so each functional is made to match one measured line of each element, which no shift depends on: B 1s at 199.98 eV in BCl3 gas (as given by Beach, 1985); Co 2p3/2 at 778.06 eV from the Fermi level in CoTe₂ (as given by Shelke et al., 2025).", "known_errors": "Our lab check was on faces of metals, clean and with atoms or small molecules. r²SCAN missed 19 measured shifts of the substrate's own top atoms by 0.07 eV on average, or 20% of their mean size (RPBE by 0.06 eV and PBEsol by 0.06 eV), and by 0.1 at most, and had the right sign in 15 of the 15 of 0.2 eV or more. It missed 34 binding energies by 0.20 eV on average, or 0.05% (RPBE by 0.26 eV and PBEsol by 0.27 eV), and by 0.7 at most. In a change of those from one species or surface to another it missed by 0.29 eV, or 23% of the changes' mean size. That met our own marks. It had no case like this one, with such a species on this sort of substrate, so these values' errors may be larger. The scale of Co is set in a metallic crystal, and carries over to other materials less well. On such scales r²SCAN's binding energies of gases were off from measurements by -0.1 to +0.1 eV for Sn, -1.2 to -0.3 eV for Ti, -1.1 to -0.3 eV for Cr, +0.3 to +0.4 eV for Fe and +0.2 to +0.9 eV for Co (at most 0.3%), and no other element was tested. A distance between such a line and another element's has that error too, and shifts between like compounds should be surer. On the molecules by which we chose the PAW files, r²SCAN's shifts differed on average from those of all-electron PySCF, whose whole core relaxes, by 0.10 eV for B (3%; 5 molecules; 0.12 eV in the final-state part alone) and 0.04 eV for Co (5%; 2 molecules; 0.17 eV in the final-state part alone). In tests on Al, Cu or Ru, a line moved by 0.02 eV on average and 0.07 at most with the holes twice as far apart, at the same coverage (6 holes, in PBEsol); by 0.01 eV on average and 0.02 at most with a finer k-mesh (6 holes, in PBEsol); by 0.04 eV on average and 0.14 at most with a cutoff of 600 eV and exact projectors (6 holes, in r²SCAN). At the top of a tall species the holes' distance moved one by 0.11 eV. No thicker slab of a metal was tested. No shift of a surface species from a free molecule was checked against measurements, and such a one also has the error of the face's vacuum level. The lines are for this coverage, and include the field of the species in the other cells. In three PBEsol tests outside metals, a quarter of the coverage moved a line by 0.14 to 0.37 eV, or 14 to 27% of the species' change to the vacuum level. A line also depends on its structure: bonds 0.02 Å shorter moved one molecule's Hf 4f by 0.22 eV.", "substrate": {"about": "Its own lines are of a hole in a supercell of 36 atoms of the bulk crystal, at the slab's calculated lattice. The scales' crystals have lattices of their own, so even a pure metal's line can differ a little from the one that sets its scale.", "binding_energy_eV": {"Co 2p3/2": {"r²SCAN": 778.42, "RPBE": 778.29, "PBEsol": 778.35}}, "clean_face's_work_function_eV": {"r²SCAN": 5.01, "RPBE": 4.78, "PBEsol": 5.1}, "work_function_with_the_species_in_r²SCAN_eV": 4.9}, "lines": [{"line": "B 1s", "atom": "B1", "which_is": "B in B2H5, bonded to 3 H and B, and to 3 Co of the surface", "atoms_like_it_with_itself": 1, "bond_lengths_ang": {"H": [1.29, 1.34, 1.35], "B": [1.77], "surface Co": [2.01, 2.18, 2.19]}, "height_over_the_clean_face's_outermost_heavy_atom_ang": 1.6, "binding_energy_eV": {"r²SCAN": 189.49, "RPBE": 189.9, "PBEsol": 189.79}, "shifts": [{"from": "free B2H6's B bonded to 4 H and B", "eV": {"r²SCAN": -2.3, "RPBE": -2.42, "PBEsol": -2.11}, "initial-state_part_in_r²SCAN_eV": 1.6, "final-state_part_in_r²SCAN_eV": -3.9}], "in_r²SCAN": {"bader_charge_without_and_with_the_hole_e": [0.96, -0.49], "species'_gain_of_bader_electrons_with_the_hole": 1.08, "correction_for_the_hole's_images_already_included_eV": 0.0}}, {"line": "B 1s", "atom": "B2", "which_is": "B in B2H5, bonded to 4 H and B", "atoms_like_it_with_itself": 1, "bond_lengths_ang": {"H": [1.19, 1.19, 1.32, 1.32], "B": [1.77]}, "height_over_the_clean_face's_outermost_heavy_atom_ang": 3.3, "binding_energy_eV": {"r²SCAN": 188.61, "RPBE": 188.93, "PBEsol": 188.72}, "shifts": [{"from": "free B2H6's B bonded to 4 H and B", "eV": {"r²SCAN": -3.18, "RPBE": -3.39, "PBEsol": -3.19}, "initial-state_part_in_r²SCAN_eV": 0.13, "final-state_part_in_r²SCAN_eV": -3.31}], "in_r²SCAN": {"bader_charge_without_and_with_the_hole_e": [1.77, -0.27], "species'_gain_of_bader_electrons_with_the_hole": 0.79, "correction_for_the_hole's_images_already_included_eV": -0.06}}, {"line": "Co 2p3/2", "atom": "Co3", "which_is": "surface Co bonded to H and 9 Co, and to B of the species", "atoms_like_it_with_itself": 2, "bond_lengths_ang": {"H": [1.76], "Co": "2.43 to 2.51", "species B": [2.19]}, "height_over_the_clean_face's_outermost_heavy_atom_ang": 0.1, "doubt": "The atom has a moment, so its measured line is split by the hole's spin, and this is only about the mean of those parts.", "binding_energy_eV": {"r²SCAN": 778.37, "RPBE": 778.2, "PBEsol": 778.22}, "shifts": [{"from": "the substrate's own line", "eV": {"r²SCAN": -0.05, "RPBE": -0.1, "PBEsol": -0.13}, "initial-state_part_in_r²SCAN_eV": -0.11, "final-state_part_in_r²SCAN_eV": 0.06}], "in_r²SCAN": {"bader_charge_without_and_with_the_hole_e": [0.09, -0.03], "moment_without_and_with_the_hole_muB": [1.66, 0.35], "correction_for_the_hole's_images_already_included_eV": 0.0}}, {"line": "Co 2p3/2", "atom": "Co4", "which_is": "surface Co bonded to H and 9 Co", "atoms_like_it_with_itself": 2, "bond_lengths_ang": {"H": [1.74], "Co": "2.41 to 2.48"}, "height_over_the_clean_face's_outermost_heavy_atom_ang": 0.0, "doubt": "The atom has a moment, so its measured line is split by the hole's spin, and this is only about the mean of those parts.", "binding_energy_eV": {"r²SCAN": 778.37, "RPBE": 778.16, "PBEsol": 778.18}, "shifts": [{"from": "the substrate's own line", "eV": {"r²SCAN": -0.04, "RPBE": -0.13, "PBEsol": -0.17}, "initial-state_part_in_r²SCAN_eV": -0.07, "final-state_part_in_r²SCAN_eV": 0.03}], "in_r²SCAN": {"bader_charge_without_and_with_the_hole_e": [0.06, -0.06], "moment_without_and_with_the_hole_muB": [1.82, 0.48], "correction_for_the_hole's_images_already_included_eV": 0.0}}, {"line": "Co 2p3/2", "atom": "Co5", "which_is": "surface Co bonded to 9 Co, and to B of the species", "atoms_like_it_with_itself": 1, "bond_lengths_ang": {"Co": "2.40 to 2.50", "species B": [2.18]}, "height_over_the_clean_face's_outermost_heavy_atom_ang": 0.0, "doubt": "The atom has a moment, so its measured line is split by the hole's spin, and this is only about the mean of those parts.", "binding_energy_eV": {"r²SCAN": 778.36, "RPBE": 778.2, "PBEsol": 778.23}, "shifts": [{"from": "the substrate's own line", "eV": {"r²SCAN": -0.05, "RPBE": -0.09, "PBEsol": -0.12}, "initial-state_part_in_r²SCAN_eV": -0.09, "final-state_part_in_r²SCAN_eV": 0.04}], "in_r²SCAN": {"bader_charge_without_and_with_the_hole_e": [0.01, -0.09], "moment_without_and_with_the_hole_muB": [1.73, 0.44], "correction_for_the_hole's_images_already_included_eV": 0.0}}], "agreement_of_the_functionals": {"shifts_whose_sign_they_agree_on": 2, "shifts_whose_sign_they_disagree_on": 0, "other_shifts_within_0.1_eV_of_zero_in_one_or_more": 3, "their_mean_span": "0.16 eV, or 14% of the shifts' mean size"}, "clean_face's_top_atoms'_binding_energies_in_r²SCAN_eV": ["Co bonded to 9 Co, 0.0 Å deep: 778.28", "Co bonded to 12 Co, 1.9 Å deep: 778.47"], "structure": {"about": "In Å, with z along the outward normal. The atoms with lines are numbered, and the rest of the species and the slab's nearest atoms follow.", "cell_ang": [[9.853, 0.0, 0.0], [-4.927, 8.533, 0.0], [0.0, 0.0, 21.0]], "atoms": ["B1 0.00 0.00 0.00", "B2 -0.51 -0.43 1.64", "Co3 -1.40 0.65 -1.55", "Co4 -3.86 0.67 -1.61", "Co5 -0.18 -1.46 -1.61", "H -0.85 0.57 0.87", "H 1.11 0.64 0.14", "H 0.22 -0.09 2.52", "H 0.13 -1.13 0.72", "H -1.52 -1.03 1.82", "Co 1.09 0.68 -1.54", "H -2.66 1.39 -0.58", "Co -1.40 -0.75 -3.56", "Co 1.07 -0.74 -3.55", "Co -3.86 -0.75 -3.57", "Co -0.16 -2.88 -3.57", "Co -2.62 1.38 -3.56", "Co -5.09 1.38 -3.57", "Co -0.16 1.37 -3.54", "Co -6.31 0.67 -1.66", "Co -1.39 -3.59 -1.66", "Co -2.64 -1.48 -1.65", "Co -5.09 -1.46 -1.66", "Co -2.63 2.80 -1.61", "Co 1.06 -3.59 -1.66", "Co -5.10 2.81 -1.65", "Co 2.32 -1.48 -1.66", "Co -0.16 2.83 -1.65", "Co 2.30 2.81 -1.66", "Co -2.63 -2.88 -3.58", "Co 1.07 -5.02 -3.57", "Co -6.32 -0.75 -3.58", "Co 2.30 -2.88 -3.58", "Co -1.40 3.51 -3.57"]}, "run_times": ["the ground state of a slab in VASP, in PBEsol and then RPBE and then r²SCAN (72 atoms): 6,396 s on 16 vCPUs (Intel Xeon).", "a core hole of a slab in VASP, in PBEsol and then RPBE and then r²SCAN, 5 runs (72 atoms): 5,759 to 9,070 s each on 16 vCPUs (AMD EPYC, Intel Xeon)."]}